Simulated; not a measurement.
{"property": "capture of carriers at a defect's level", "host": "4H-SiC", "formula": "SiC", "space_group": "P6_3mc", "defect": "S on a site of C next to a vacancy of C", "symbol": "S_C–v_C", "level": "(+3/+2)", "lies_on": "the hexagonal site of C and the quasi-cubic site of C", "series": ["Capture at the levels of S_C–v_C in 4H-SiC", "Capture at the (+3/+2) level of S_C in 4H-SiC, alone and with a neighbouring defect", "Capture at the (+3/+2) level of v_C in 4H-SiC, alone and with a neighbouring defect"], "method": "Every value is calculated by DFT, and not measured, in our plane-wave PAW DFT code. Each is under its method's name: the screened hybrid HSE06; DD-r²SCAN, which is r²SCAN with a share of 1/ε∞ = 0.151 of unscreened exact exchange; the middle-range hybrid HISS; or plain r²SCAN, whose gap is too narrow. The cell has 160 sites, on r²SCAN's lattice, with a shifted 2×2×2 k-mesh and smooth cutoffs centred on 390 eV (HSE06, DD-r²SCAN, HISS and r²SCAN). Each charge's start came from a search of many sites, shapes and spins in r²SCAN and HSE06, on an earlier build. HSE06 relaxed those starts. To find two states that a downhill path joins, one charge's structure is then given the other charge and relaxed. Each method relaxed both states at those spins, and followed each along the line through the minima, with closed shells kept unpolarised. Lower electronic states were searched for at both minima's structures, and not at the other points. The points take a looser SCF tolerance than the default, which moved a test's energy by under 0.2 meV. Where the carrier leaves its orbital on the defect, the difference of the two curves is extended as a straight line. Levels have Kumagai and Oba's correction (Phys. Rev. B 89, 195205), and count from that method's own band edges. The ions beyond the cell are added, as a second vibration that a point charge displaces, to the relaxation energies, Huang–Rhys factors, light, barriers and cross-sections. Cross-sections follow Alkauskas, Yan and Van de Walle (Phys. Rev. B 90, 075202), on each method's anharmonic curves. All take HSE06's electron–phonon coupling with the bands within 26 meV of the edge, uncorrected for the cell's charge, and a point charge's Sommerfeld factor at HSE06's harmonic mean mass. That analysis is by our own code. There is no spin–orbit coupling, dispersion term, vibrational entropy or narrowing of the gap by vibrations.", "lab_check": {"result": "This kind missed most of the marks that were set before it was compared with measurements. Only its levels passed. The figures are HSE06's, mostly for Si, Ge and GaN, and no gate oxide or silicon nitride was checked.", "levels": "Passed in HSE06 and DD-r²SCAN, and missed in the other two. 55 of 57 were found, and missed by 0.13 eV on average (10% of the gap), and by up to 0.67. DD-r²SCAN's missed by 0.13, HISS's by 0.18 and r²SCAN's by 0.28. Differences within a host missed by 0.14 eV, which is 90% of their mean size, though those over 0.2 eV had the right sign in 93% of pairs. The only three in oxides (Ga₂O₃ and ZnO) were all about 0.4 eV too shallow (34 to 71% of their depth). HSE06's gaps of GaN and AlN are 8% too narrow, and the other hybrids' 5 to 16% too wide. Oxides' gaps may be further off.", "relaxation_energies": "Missed. 20 were too large by 0.17 eV on average (53% of the measured mean), as an offset and not a factor, and the other hybrids' were larger still. In GaN about 0.07 eV of that comes from how the measured ones are defined. Changes within a host were good to 28%, and those over 0.1 eV had the right sign in 96% of pairs. Ten phonon energies were 37% too low, largely as they leave out the ions beyond the cell.", "light": "Missed. All 16 energies were too low, by 0.45 eV on average (17%; DD-r²SCAN's missed by 12% and HISS's by 11%) and by up to 1.3 in ZnO, though changes over 0.2 eV within a host all had the right sign. Ten widths in GaN were within 11% on average, but their order was unreliable.", "cross_sections": "Missed badly. 30 of 44 got a value. The 16 that release under three times their relaxation energy were off by a median factor of 10, and by up to 10⁵. The other 14 were off by a median factor of about 6,000, and by up to 10¹⁰ or more, nearly all too low, as were all 7 at attractive centres.", "barriers": "Missed. The cross-sections' own had a value for only 11, which missed by 0.02 eV on average, or as much as their size. Of the 16 classical barriers on the curves, 8 were under 0.1 eV, and the rest were 0.12 to 2.3 eV. So a high barrier or a small cross-section here doesn't show that the real capture is slow."}, "known_error": "A random sample, of 69 levels of 25 defects, was repeated in HSE06 in a cell about twice as large, at one k-point. In gaps over 2 eV the levels moved by 0.3% of the gap on average, the relaxation energies by 1.5% of their mean and the barriers by 5% of theirs. In narrower gaps those were 1.3%, 7% and 27%, the last mostly in a few cases. Cross-sections typically moved under twofold, but at worst by over 10⁵ (in Ge). By the later, fuller set of those repeats, about one in nine distances between the minima, and one in seven Huang–Rhys factors, moved by 10% or more. Searching 26 crossings in all coordinates changed their barriers by about 20% of their mean, and lowered 5 by over 0.1 eV. In a small cell, VASP's HSE06 repeated 172 sums of the two relaxation energies to 0.3% of their mean in the wider gaps, and to 0.5% in the narrower. In one more it ended in another electronic state, and was 55% higher. A barrier that rests on an extended curve is rough. Searching 61 defects again, with three times the random moves, found a lower state at 7 of their 183 stable charges (4%).", "definitions": "Q is the mass-weighted distance along the straight line from the higher charge's minimum (x = 0) to the lower's (x = 1). A charge's relaxation energy is its energy at the other's structure above its own minimum. Its phonon energy is from the cell's curvature along Q about that minimum, and its Huang–Rhys factor counts the phonons in its relaxation. A barrier on the curves is the least classical energy at which the two states meet, with the carrier at its band's edge. Tunnelling or a crossing off the line can make a real activation energy far lower, and a repulsive centre's field adds to it. Marcus's is (released − λ)²/4λ, for the mean relaxation energy λ, where the two are within twofold. A capture is inverted if it releases more than the final charge's relaxation energy. Light's energies are vertical ones, between the level and that band's edge. They're given where they lie in the gap and both charges keep the carrier on the defect, and don't show that it glows. A width is at half height, for a Gaussian. It takes one vibration along the line for all those in the cell, and so is narrower than they would give wherever soft and stiff ones both take part. A cross-section is for direct capture by many phonons alone, into one final structure, and is the coefficient over √(3kT/m), with the density-of-states mass. It leaves out capture through excited or hydrogen-like states, other vibrations, Auger capture and light, so a real one can be far larger. The carrier is taken to be in its band, though many oxides trap holes by themselves. A host's atom between the sites, with an empty site beside it, has sometimes just swung aside by about 1 Å, with its bonds whole. A small v is a vacancy.", "notes_with_values_in_HSE06_unless_they_name_another_method": ["Some of these results are doubtful; see the notes after them."], "band_gap_eV": {"HSE06": 3.14, "DD-r²SCAN": 3.5, "HISS": 3.68, "r²SCAN": 2.61}, "level_above_valence_band_eV": {"HSE06": 0.58, "DD-r²SCAN": 0.77, "HISS": 0.89, "r²SCAN": 0.26}, "distance_between_the_minima_u½Å": {"HSE06": 1.51, "DD-r²SCAN": 1.49, "HISS": 1.62, "r²SCAN": 1.42}, "longest_move_of_an_atom_Å": {"HSE06": 0.15, "DD-r²SCAN": 0.14, "HISS": 0.16, "r²SCAN": 0.13}, "part_of_each_relaxation_energy_from_ions_beyond_the_cell_eV": 0.09, "states": [{"charge": 3, "net_spin_μB": 1, "structure_in_HSE06": "One S lies on a 4-fold site of C, with 4 Si at 2.17 to 2.30 Å. A 4-fold site of C is empty, 2.96 Å from the S.", "relaxation_energy_eV": {"HSE06": 0.57, "DD-r²SCAN": 0.59, "HISS": 0.66, "r²SCAN": 0.52}, "phonon_energy_meV": {"HSE06": 42, "DD-r²SCAN": 43, "HISS": 42, "r²SCAN": 42}, "Huang_Rhys_factor": {"HSE06": 12.0, "DD-r²SCAN": 12.0, "HISS": 14.0, "r²SCAN": 11.0}}, {"charge": 2, "net_spin_μB": 0, "structure_in_HSE06": "A 4-fold site of C is empty, 2.94 Å from the S. Of the host's other atoms, these have drawn together: Si–Si from 3.08 to 2.42 Å.", "relaxation_energy_eV": {"HSE06": 0.58, "DD-r²SCAN": 0.6, "HISS": 0.65, "r²SCAN": 0.55}, "phonon_energy_meV": {"HSE06": 44, "DD-r²SCAN": 46, "HISS": 44, "r²SCAN": 46}, "Huang_Rhys_factor": {"HSE06": 12.0, "DD-r²SCAN": 12.0, "HISS": 13.0, "r²SCAN": 11.0}}], "electron_capture": {"reaction": "S_C–v_C(+3) + e⁻ → S_C–v_C(+2)", "centre": "attractive", "energy_released_eV": {"HSE06": 2.56, "DD-r²SCAN": 2.73, "HISS": 2.79, "r²SCAN": 2.35}, "barrier_rests_on_an_extended_curve_in": "HSE06, DD-r²SCAN, HISS and r²SCAN", "barrier_on_the_curves_eV": {"HSE06": "over 2.5", "DD-r²SCAN": "over 2.5", "HISS": "over 2.5"}, "Marcus's_barrier_eV": {"HSE06": 1.72, "DD-r²SCAN": 1.91, "HISS": 1.73, "r²SCAN": 1.54}, "emitted_light_eV": {"HSE06": 1.99, "DD-r²SCAN": 2.13, "HISS": 2.14, "r²SCAN": 1.8}, "its_width_at_0_K_eV": {"HSE06": 0.41, "DD-r²SCAN": 0.42, "HISS": 0.42, "r²SCAN": 0.4}, "absorbed_light_that_frees_the_carrier_eV": {"HSE06": 3.13, "DD-r²SCAN": 3.32, "HISS": 3.45}, "doubts_on_the_cross_section": "In HSE06 the capture releases over three times its relaxation energy, where one vibration gives far too little, and other routes usually take over. An attractive centre often captures much faster through its hydrogen-like states.", "direct_multiphonon_cross_section_at_300_K_cm²": {"HSE06": "under 1e-24", "DD-r²SCAN": "under 1e-24", "HISS": "under 1e-24", "r²SCAN": 1.1e-24}, "in_HSE06": {"coupling_eV_per_u½Å": 0.02, "coupling_taken_at": "S_C–v_C(+2)", "Sommerfeld_factor_at_300_K": 28.0}}, "hole_capture": {"reaction": "S_C–v_C(+2) + h⁺ → S_C–v_C(+3)", "centre": "repulsive", "energy_released_eV": {"HSE06": 0.58, "DD-r²SCAN": 0.77, "HISS": 0.89, "r²SCAN": 0.26}, "barrier_on_the_curves_eV": {"HSE06": 0.0, "DD-r²SCAN": 0.02, "HISS": 0.02, "r²SCAN": 0.04}, "Marcus's_barrier_eV": {"HSE06": 0.0, "DD-r²SCAN": 0.01, "HISS": 0.02, "r²SCAN": 0.04}, "emitted_light_eV": {"DD-r²SCAN": 0.18, "HISS": 0.23}, "absorbed_light_that_frees_the_carrier_eV": {"HSE06": 1.15, "DD-r²SCAN": 1.37, "HISS": 1.54, "r²SCAN": 0.8}, "doubts_on_the_cross_section": "A point charge overstates the repulsion of so heavy or weakly screened a carrier.", "direct_multiphonon_cross_section_at_300_K_cm²": {"HSE06": 2.7e-19, "DD-r²SCAN": 1.9e-19, "HISS": 1.8e-19, "r²SCAN": 5.8e-20}, "its_range_among_the_hybrids_in_decades": 0.2, "in_HSE06": {"coupling_eV_per_u½Å": 0.038, "coupling_taken_at": "S_C–v_C(+3)", "Sommerfeld_factor_at_300_K": 2.2e-05, "coefficient_at_300_K_cm³_per_s": 2.4e-12, "cross_section_cm²": {"150 K": 1.1e-20, "450 K": 1.1e-18}, "its_activation_energy_near_300_K_eV": 0.1}}, "agreement_between_methods": {"the_level_lies": {"in the gap's lower half": "HSE06, DD-r²SCAN, HISS and r²SCAN"}, "the_lower_barrier_on_the_curves_is": {"the hole's": "HSE06, DD-r²SCAN, HISS and r²SCAN"}, "the_electron's_capture_is": {"inverted": "HSE06, DD-r²SCAN, HISS and r²SCAN"}, "the_hole's_capture_is": {"inverted": "HSE06, DD-r²SCAN and HISS", "not inverted": "r²SCAN"}, "range_of_λ_among_the_hybrids_as_percent_of_its_mean": 13}, "atoms_in_HSE06": {"orbital_that_takes_the_carrier": "By Löwdin's projections at x = 0.5 and one k-point, which can make like atoms differ, it has 16% on Si4 (mostly p), 16% on Si3 (mostly p), 13% on Si1 (mostly p) and 10% on Si2 (mostly p), and 6% on the half of the atoms that is furthest from the defect.", "bonds_and_near_distances_that_change_most_Å_from_+3_to_+2": ["Si3–Si4 3.235 → 2.944", "Si2–Si1 2.609 → 2.424", "Si1–S1 2.298 → 2.395", "Si3–Si1 3.149 → 3.069", "Si1–Si4 3.153 → 3.073", "Si3–C3 1.866 → 1.930", "Si4–C2 1.866 → 1.930", "Si2–C1 1.890 → 1.939", "Si8–C4 1.894 → 1.865"], "shortest_distances_between_a_vacancy's_neighbours_Å": ["Si–Si 2.61 → 2.42 (3.08 in the perfect crystal)", "Si–Si 3.24 → 2.94 (3.08 in the perfect crystal)", "Si–Si 3.15 → 3.07 (3.08 in the perfect crystal)", "Si–Si 3.15 → 3.07 (3.08 in the perfect crystal)", "Si–Si 3.35 → 3.29 (3.08 in the perfect crystal)", "Si–Si 3.35 → 3.29 (3.08 in the perfect crystal)"], "columns": "atom | place at x = 0, in Å from the defect's middle | move to x = 1, in Å | moments at x = 0 and 1, in μB | Bader charges likewise", "nearest_atoms": ["S1 | -0.75 -0.43 1.20 | 0.01 0.00 -0.01 | 0.01 0.00 | -1.58 -1.56", "Si1 | -0.69 -0.40 -1.10 | 0.02 0.01 -0.11 | 0.13 0.00 | 1.80 1.67", "Si2 | 0.64 0.37 -3.21 | -0.07 -0.04 0.04 | 0.12 0.00 | 2.38 2.32", "Si3 | 0.79 2.32 -0.49 | 0.06 -0.13 0.01 | 0.14 0.00 | 2.36 2.15", "Si4 | 2.41 -0.48 -0.49 | -0.08 0.12 0.01 | 0.14 0.00 | 2.36 2.15", "Si5 | 0.98 0.56 2.06 | 0.00 0.00 0.02 | 0.01 0.00 | 2.86 2.85", "Si6 | -2.54 0.56 2.03 | 0.02 -0.01 0.00 | 0.00 0.00 | 2.85 2.84", "Si7 | -0.79 -2.48 2.03 | 0.00 0.02 0.00 | 0.00 0.00 | 2.85 2.84", "C1 | 2.23 1.29 -3.65 | -0.03 -0.02 0.02 | 0.00 0.00 | -2.80 -2.78", "C2 | 2.27 -2.20 -1.20 | -0.01 0.05 0.01 | 0.01 0.00 | -2.81 -2.78", "C3 | -0.77 3.06 -1.20 | 0.03 -0.04 0.01 | 0.01 0.00 | -2.81 -2.78", "C4 | -0.84 1.33 -3.76 | -0.02 0.01 -0.04 | 0.04 0.00 | -2.84 -2.87", "Si8 | -0.81 1.32 -5.65 | -0.01 0.00 -0.01 | 0.01 0.00 | 2.86 2.87"]}, "curves_in_HSE06": {"columns": "x | Q in u½Å | the cell's energy in eV above its own minimum, of S_C–v_C(+3) | of S_C–v_C(+2). Brackets mark a point that the curve leaves out, as one charge's electrons are changing their state there or before it, and a dash one that wasn't obtained.", "points": ["-2.52 | -3.81 | 2.528 | –", "-1.77 | -2.68 | 1.369 | (3.009)", "-1.14 | -1.72 | 0.590 | 1.971", "-0.54 | -0.82 | 0.137 | 1.100", "0.00 | 0.00 | 0.000 | 0.490", "0.25 | 0.38 | 0.030 | 0.282", "0.50 | 0.76 | 0.120 | 0.129", "0.75 | 1.13 | 0.270 | 0.033", "1.00 | 1.51 | 0.482 | 0.000", "1.52 | 2.29 | 1.108 | 0.153", "2.02 | 3.04 | (1.914) | 0.621", "2.49 | 3.77 | (2.826) | 1.426", "2.97 | 4.48 | – | 2.635"]}, "host_crystal": {"primitive_cell_Å": ["3.0779 0.0000 0.0000", "-1.5390 2.6655 0.0000", "0.0000 0.0000 10.0772"], "supercell_matrix": [[0, 4, 0], [2, -1, -1], [-5, -2, 0]], "nearest_image_Å": 12.3, "means_over_directions_in_r²SCAN": {"optical_permittivity": 6.64, "static_permittivity": 10.0, "mean_longitudinal_optical_phonon_meV": 121}, "masses_of_one_band_and_valley_in_HSE06": {"electron": {"density_of_states": 0.35, "harmonic_mean": 0.34}, "hole": {"density_of_states": 1.6, "harmonic_mean": 0.68}}}, "notes_on_the_results": {"notes_with_values_in_HSE06_unless_they_name_another_method": ["In the search for starts this pair at +3 lay above its separated parts at every Fermi level, so there it isn't bound, and would last only while they can't move."]}, "run_times": ["HSE06 relaxation and search for lower electronic states in our DFT code, 3 runs (159 atoms): 21 to 24 s each on one H100.", "HSE06 in our DFT code: both charges' relaxations, the points of both curves, and the searches for lower electronic states (159 atoms): 150 s on one H100.", "HSE06 relaxation of the perfect supercell, and band edges in the primitive cell, in our DFT code (160 atoms): 12 s on one H200.", "HSE06 electron–phonon couplings with the band edges in our DFT code (159 atoms): 103 s on one H100.", "DD-r²SCAN in our DFT code: both charges' relaxations, the points of both curves, and the searches for lower electronic states (159 atoms): 218 s on one H100.", "DD-r²SCAN relaxation of the perfect supercell, and band edges in the primitive cell, in our DFT code (160 atoms): 15 s on one H100.", "HISS in our DFT code: both charges' relaxations, the points of both curves, and the searches for lower electronic states (159 atoms): 276 s on one H100.", "HISS relaxation of the perfect supercell, and band edges in the primitive cell, in our DFT code (160 atoms): 33 s on one H200.", "r²SCAN in our DFT code: both charges' relaxations, the points of both curves, and the searches for lower electronic states (159 atoms): 958 s on 32 vCPUs (AMD EPYC 9755).", "r²SCAN relaxation of the perfect supercell, and band edges in the primitive cell, in our DFT code (160 atoms): 17 s on 32 vCPUs (AMD EPYC)."]}